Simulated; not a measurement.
{"formula": "TaPd6Ga", "space_group": "P4/mmm", "property": "relaxed structure and formation energy", "method": {"name": "r²SCAN", "program": "dft", "known_error": "On alloys and other crystals with few anions or none in our tests, it missed measured formation enthalpies by 0.05 eV per atom and volumes by 1.5% on average. Its competing phases and elements may have used one too. Put on one zero, their energies agreed within 0.13 meV per atom in nine of ten, but about one magnetic run in fifty ended in another state."}, "notes": ["A learned potential took the relaxation's first steps, and DFT finished it. No distortion of lower symmetry was looked for, except any that an order of spins or orbitals brings, so the crystal may be unstable against one.", "The values with spin–orbit coupling rest on a further run, with no atom moved. All the others leave it out.", "The hull is built from a list of measured and predicted phases of these elements, in the same method. Most of those were relaxed by a learned potential and then loosely by DFT, which in a few left the potential's cell as it was.", "In our tests the cohesive energies of 22 transition metals missed by 0.4 eV per atom on average, and a compound carries its elements' errors in proportion.", "The states at the Fermi level are averaged over about 0.1 eV.", "A label such as Pd1 counts that element's sites, in the structure's order.", "The formation energy is relative to bcc Ta, fcc Pd (ferromagnetic in r²SCAN, unlike the real metal; the moments lower that metal by about 10 meV per Pd atom) and α-Ga.", "Our list of phases has no other structure of this formula, so none was compared."], "values": {"formation_energy_eV_per_atom": -0.523, "energy_above_hull_meV_per_atom": 0, "cohesive_energy_eV_per_atom": 4.95, "band_gap_eV": 0.0, "states_at_fermi_level_per_eV_per_atom": 0.14, "unenhanced_sommerfeld_coefficient_mJ_per_K2_per_mol_of_atoms": 0.32, "density_g_per_cm3": 12.36, "volume_Å3_per_atom": 14.93, "magnetic_order": "none", "formation_energy_with_spin_orbit_eV_per_atom": -0.521, "band_gap_with_spin_orbit_eV": 0.0, "states_at_fermi_level_with_spin_orbit_per_eV_per_atom": 0.14, "dimensions_of_bonding": 3, "is_polar": false, "nearest_neighbours_Å": {"Pd–Pd": 2.74, "Ta–Pd": 2.74, "Pd–Ga": 2.77}, "neighbours": {"Ta": "12 Pd (8 at 2.74 and 4 at 2.77 Å) [cuboctahedron]", "Pd1": "8 Pd at 2.74 Å and 4 Ta at 2.77 Å [cuboctahedron]", "Pd2": "4 Ga at 2.77 Å and 8 Pd at 2.78 Å [cuboctahedron]", "Pd3": "2 Ta at 2.74 Å, 8 Pd (2 at 2.74, 4 at 2.77 and 2 at 2.78 Å) and 2 Ga at 2.78 Å [cuboctahedron]", "Ga": "12 Pd (4 at 2.77 and 8 at 2.78 Å) [cuboctahedron]"}, "shortest_distances_of_other_pairs_Å": {"Ta–Ga": 3.91, "Ta–Ta": 3.91, "Ga–Ga": 3.91}, "lowest_mixture_of_other_formulas": [{"formula": "Pd2Ga", "space_group": "Pnma", "share_of_atoms": 0.375, "formation_energy_eV_per_atom": -0.645, "structure_is_from": "the Materials Project"}, {"formula": "TaPd5", "space_group": "Cmmm", "share_of_atoms": 0.375, "formation_energy_eV_per_atom": -0.4, "structure_is_from": "Alexandria"}, {"formula": "TaPd3", "space_group": "I4/mmm", "share_of_atoms": 0.25, "formation_energy_eV_per_atom": -0.481, "structure_is_from": "the Materials Project"}], "energy_above_that_mixture_meV_per_atom": -11}, "structure": {"cell": {"a": 3.911, "c": 7.811}, "sites": [["Ta", "1a", 0, 0, 0], ["Pd", "1c", 0.5, 0.5, 0], ["Pd", "1d", 0.5, 0.5, 0.5], ["Pd", "4i", 0, 0.5, 0.2462], ["Ga", "1b", 0, 0, 0.5]], "relaxed_in": "r²SCAN", "before_relaxation": {"source": "a calculated one from the Alexandria database", "space_group": "P4/mmm", "cell": {"a": 3.951, "c": 7.868}, "sites": [["Ta", "1a", 0, 0, 0], ["Pd", "1c", 0.5, 0.5, 0], ["Pd", "1d", 0.5, 0.5, 0.5], ["Pd", "4i", 0, 0.5, 0.2458], ["Ga", "1b", 0, 0, 0.5]]}}, "notes_on_the_results": {"notes": ["The relaxed crystal is itself among the listed phases, one built by analogy with a form of TaNi₆Ga.", "No lower state came from starting with parallel spins."]}, "run_times": {"relaxation_and_ground_state": ["The learned potential PET-MAD, first guess at the structure, which DFT may not use (8 atoms): 11 s on 4 vCPUs (AMD EPYC).", "r²SCAN single point, 5 runs (8 atoms): from 8 s (294 k-points, light settings) to 14 s (294 k-points, spin-polarised, light settings) on 4 vCPUs (AMD EPYC), summing to 51 s.", "r²SCAN relaxation (8 atoms, 294 k-points, 6 steps): 10 s on 4 vCPUs (AMD EPYC).", "r²SCAN single point with band energies (8 atoms, 384 k-points, bands at 186 k-points): 12 s on 4 vCPUs (AMD EPYC).", "r²SCAN single point with density of states (8 atoms, 144 k-points, 1,152-point k-mesh for the density of states): 10 s on 4 vCPUs (AMD EPYC).", "r²SCAN+SOC single point with density of states (8 atoms, 144 k-points, 1,152-point k-mesh for the density of states): 18 s on 16 vCPUs (AMD EPYC).", "Together these used 11 vCPU-minutes."]}}